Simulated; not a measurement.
{"formula": "SnGeO3", "space_group": "P2_1/c", "property": "Seebeck coefficient against doping and temperature", "of": {"carriers": "holes"}, "method": {"name": "Boltzmann equation at a constant relaxation time, on r²SCAN's bands with spin–orbit coupling and without rVV10", "program": "The DFT code and BoltzTraP2 26.3.1", "known_error": "In our only tests with gaps over 1 eV in r²SCAN, on three oxides and TiCoSb, whose gaps reach 2.2 eV, it fell short of all 14 measured coefficients, typically by a third. Our checks add no k-points between the lines that a note describes, so a value can occasionally be off by several times what they show, above all where many bands cross near an edge, as in a supercell."}, "notes": ["Each mass is that of one parabolic band with as many holes and the same conductivity or Seebeck coefficient.", "The values without an axis are for grains of all orientations side by side. In so low a symmetry the axes are the conductivity's principal ones, which are found anew at each doping and temperature.", "While one sign of carrier conducts, the coefficient depends on how the relaxation time changes with energy, and not on its length. The second set of values has scattering in proportion to the density of states, which in doped crystals missed measurements by more, nearly always falling short, and sometimes had the wrong sign.", "The highest power factor is sought among the dopings of 10¹⁷ to 10²¹ per cm³ that give the coefficient the carriers' own sign, and leave the Fermi level within 0.5 eV of the gap.", "Doping only moves the Fermi level in the static crystal's bands, which is crude at 10²¹ per cm³. Phonon drag and polarons are left out, and whether the crystal can be so doped or so heated isn't calculated.", "The remaining notes are on the crystal's structure and ground state.", "The gap in r²SCAN+rVV10 is typically 20 to 30% too narrow, by our tests."], "caution": "The crystal's structure or ground state is in some doubt; see the notes after the results.", "values": {"net_doping_per_cm3": [1e+18, 1e+19, 1e+20, 1e+21], "seebeck_coefficient_microvolt_per_K": {"300 K": [573, 376, 190, 54], "600 K": [664, 466, 272, 97], "900 K": [710, 512, 315, 128]}, "seebeck_coefficient_with_scattering_by_density_of_states_microvolt_per_K": {"300 K": [517, 320, 137, 36], "600 K": [610, 413, 220, 63], "900 K": [662, 463, 268, 88]}, "seebeck_coefficient_by_axis_microvolt_per_K": {"best conducting": {"300 K": [574, 377, 191, 57], "600 K": [668, 470, 275, 102], "900 K": [715, 517, 320, 134]}, "second": {"300 K": [580, 383, 197, null], "600 K": [669, 471, 276, null], "900 K": [707, 508, 311, null]}, "third": {"300 K": [554, 357, 166, 10], "600 K": [622, 424, 226, 44], "900 K": [663, 465, 268, 85]}}, "conductivity_over_relaxation_time_1e18_per_ohm_m_s": {"300 K": [0.019, 0.19, 1.9, 15], "600 K": [0.017, 0.17, 1.6, 14], "900 K": [0.014, 0.14, 1.4, 12]}, "conductivity_over_relaxation_time_by_axis_1e18_per_ohm_m_s": {"best conducting": {"300 K": [0.04, 0.4, 3.9, 32], "600 K": [0.035, 0.35, 3.4, 30], "900 K": [0.031, 0.31, 3.0, 27]}, "second": {"300 K": [0.012, 0.12, 1.2, 11], "600 K": [0.011, 0.11, 1.1, null], "900 K": [0.0099, 0.099, 0.97, null]}, "third": {"300 K": [0.0056, 0.056, 0.51, 2.1], "600 K": [0.0038, 0.038, 0.35, 1.8], "900 K": [0.0027, 0.026, 0.25, 1.5]}}, "fermi_level_below_the_valence_band_top_eV": {"300 K": [-0.11, -0.05, 0.02, 0.17], "600 K": [-0.27, -0.15, -0.03, 0.15], "900 K": [-0.47, -0.29, -0.1, 0.13]}, "conductivity_mass_in_electron_masses": {"300 K": [1.5, 1.5, 1.5, 1.9], "600 K": [1.7, 1.7, 1.7, 2.1], "900 K": [1.9, 2.0, 2.0, 2.3]}, "seebeck_mass_in_electron_masses": {"300 K": [1.9, 1.9, 1.9, 1.8], "600 K": [1.9, 1.9, 1.9, 1.7], "900 K": [1.8, 1.8, 1.8, 1.6]}, "highest_power_factor_over_relaxation_time_1e10_W_per_m_K2_s": {"300 K": 7.3, "600 K": 16, "900 K": 22}, "doping_at_that_power_factor_per_cm3": {"300 K": 2e+20, "600 K": 4e+20, "900 K": 5e+20}, "seebeck_coefficient_at_that_power_factor_microvolt_per_K": {"300 K": 135, "600 K": 163, "900 K": 176}, "gap_of_these_bands_eV": 2.25}, "structure": {"cell": {"a": 6.874, "b": 9.084, "c": 5.8, "beta": 104.42}, "sites": [["Sn", "4e", 0.1307, 0.0793, 0.2857], ["Ge", "4e", 0.2852, 0.7367, 0.5172], ["O", "4e", 0.1024, 0.6236, 0.9642], ["O", "4e", 0.1573, 0.5687, 0.4745], ["O", "4e", 0.435, 0.7427, 0.8121]], "relaxed_in": "r²SCAN+rVV10", "starting_structure": "a calculated one from the Alexandria database"}, "ground_state": {"method": "r²SCAN+rVV10", "program": "dft", "energy_above_hull_meV_per_atom": 128, "magnetic_order": "none"}, "notes_on_the_results": {"notes": ["The bands have a gap of 2.25 eV, against a gap of 2.26 eV without spin–orbit coupling.", "Within 0.3 eV of their top, the valence bands have maxima at Γ (one valley).", "The sums count the calculated bands' states within 1.2 eV of the band edges, with BoltzTraP2's limit on the Fermi function's argument (fd._FD_XMAX) set to 60. For the second set, our script finds the mean squared velocity at each energy in bins of 0.005 meV, on up to eight randomly shifted k-meshes.", "BoltzTraP2 interpolated the bands from 452 k-points that symmetry leaves distinct, and misses further points near the edges by about 1 meV. The crystal's lattice planes lie up to 9.1 Å apart, so each k-point near a band edge was put on a line of 12 across the zone, at right angles to those planes. As a check, the sums were repeated with lines of half as many, and with a Fourier series that is smoother from one line to the next, each time with other random shifts. That changes the given tables of Seebeck coefficients and conductivities by 5% or less, with a coefficient's size taken as at least 86 μV/K and at most 500. Any that it changes by over 5%, or doesn't give, is null, as is an axis's coefficient wherever its conductivity is. So is any mass or power factor that rests on one, or itself changes by over 10%, or whose best doping isn't settled.", "The remaining notes are on the crystal's structure and ground state.", "Another structure of this formula, one from OQMD in space group R-3, lies 106 meV per atom below the crystal."]}, "run_times": {"this_property": ["r²SCAN single point (20 atoms, 36 k-points): 16 s on 4 vCPUs (AMD EPYC).", "r²SCAN single point (20 atoms, 120 k-points): 8 s on 16 vCPUs (AMD EPYC).", "r²SCAN single point with band energies (20 atoms, 36 k-points, bands at 77 k-points): 13 s on 16 vCPUs (AMD EPYC).", "r²SCAN single point with band energies (20 atoms, 36 k-points, bands at 10 k-points): 17 s on 4 vCPUs (AMD EPYC).", "r²SCAN+SOC single point with band energies, 3 runs (20 atoms, 36 k-points): from 20 s (bands at 42 k-points) to 49 s (bands at 135 k-points) on 16 vCPUs (AMD EPYC), summing to 93 s.", "r²SCAN+SOC single point with band energies, 2 runs (20 atoms, 36 k-points): 2.5 min (bands at 136 k-points) and 3.8 min (bands at 137 k-points) on 16 vCPUs (Intel Xeon).", "BoltzTraP2, band interpolation and Boltzmann transport, 3 runs (20 atoms, 6 bands): from 7 s (291 irreducible k-points) to 9 s (452 irreducible k-points) on 4 vCPUs (AMD EPYC), summing to 25 s.", "BoltzTraP2, band interpolation and search for valleys (20 atoms, 6 bands, 185 irreducible k-points): 2 s on 4 vCPUs (Intel Xeon).", "Together these used 2.2 vCPU-hours."]}}